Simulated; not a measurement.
{"formula": "NaSn2(PO4)3", "space_group": "R-3c", "property": "point defect", "of": {"defect": "interstitial Sn"}, "method": {"name": "HSE06 supercell at one k-point, with the atoms held where r²SCAN left them after a search in PBEsol, and corrected for its size", "program": "VASP 6.6.1, with our DFT code for the band gap and the permittivities, and pydefect 0.10.1 for the correction"}, "notes": ["Charges from +4 to −2 were calculated, in a supercell of 108 atoms whose images lie 8.9 Å apart. There, at one mean-value k-point, away from Γ, VASP relaxed 26 defect structures with PBEsol, and then, with r²SCAN, the best at each charge that the defect held. A relaxation stops, often at its first step in the second functional, once it is predicted to gain under 4 meV more in the first or 8 meV in the second, and that gain is counted. One that runs out of steps may have up to 50 meV left. The size correction (after Kumagai and Oba) uses a static permittivity of 6.2 to 6.7 by axis.", "VASP then ran HSE06 on seven of the defect's structures and on the perfect cell, with the atoms held. Those are the states that were stable in r²SCAN or might become so, and the hybrid hasn't tested any other charge. The valence-band top is the perfect cell's highest level, moved by r²SCAN's step from its k-point to the true top, and the gap of 5.4 eV is HSE06's by our DFT code. These values leave out spin–orbit coupling, which hardly changes the ground state's gap.", "Only its likeliest places were calculated, so a lower one may have been missed. Only the nearest neighbours are listed, so longer bonds may be left out.", "The remaining notes are on the crystal's structure and ground state.", "The gap in r²SCAN is typically 20 to 30% too narrow, by our tests."], "caution": "Some of these results are doubtful; see the notes after them.", "structure": {"cell": {"a": 8.673, "c": 22.231}, "sites": [["Na", "6b", 0, 0, 0], ["Sn", "12c", 0, 0, 0.1452], ["P", "18e", 0.2926, 0, 0.25], ["O", "36f", 0.0182, 0.2053, 0.1929], ["O", "36f", 0.0222, 0.1887, 0.9146]], "relaxed_in": "r²SCAN", "starting_structure": "a calculated one from the Materials Project"}, "values": {"host_band_gap_eV": 5.36, "stable_charges": [4, 2, 0, -2], "transition_levels": [{"charges": "+4/+2", "above_valence_band_eV": 0.51, "below_conduction_band_eV": 4.85}, {"charges": "+2/0", "above_valence_band_eV": 3.48, "below_conduction_band_eV": 1.88}, {"charges": "0/-2", "above_valence_band_eV": 4.53, "below_conduction_band_eV": 0.83}]}, "ground_state": {"method": "r²SCAN", "program": "our DFT code", "energy_above_hull_meV_per_atom": 0, "magnetic_order": "none"}, "notes_on_the_results": {"notes": ["As the Fermi level rises through the gap, the defect's charge goes from +4 to +2, then 0, then −2. (+4/+2) lies 0.51 eV above the valence-band top and 4.85 eV below the conduction-band bottom. It takes more than one electron at once (negative U), and there the charge +3 lies 0.13 eV higher. (+2/0) lies 3.48 eV above the valence-band top and 1.88 eV below the conduction-band bottom. It takes more than one electron at once (negative U), and there the charge +1 lies 0.39 eV higher. (0/−2) lies 4.53 eV above the valence-band top and 0.83 eV below the conduction-band bottom. It takes more than one electron at once (negative U), and there the charge −1 lies 0.29 eV higher.", "Counting from the valence-band top, the study from r²SCAN's energies, in the same gap, has (+4/+2) at 0.66 eV; (+2/0) at 3.40 eV; (0/−2) at 4.47 eV.", "At a charge of +2, it has 8 O at 2.39 to 2.82 Å. At a charge of 0, it has 4 O at 2.14 to 2.50 Å, and 4 O atoms have moved 0.8 to 1.0 Å off their sites. At a charge of +4, it has 7 O at 2.09 to 2.33 Å, and 2 Na atoms have moved 0.9 to 1.1 Å away from it. At a charge of −2, it has 5 O at 2.17 to 2.48 Å, and 2 O atoms have moved 1.5 to 1.9 Å off their sites.", "At a charge of +4, 0 and −2 at least one starting structure didn't settle, or rearranged the whole cell, and is left out.", "In the study in r²SCAN, the last hole at a charge of +4 is bound hardly more deeply, if at all, than one that traps itself in the perfect crystal, which gains 0.67 eV with its self-interaction avoided. So it may belong or pass to the host, and that charge may not be stable. HSE06 often makes so wide a gap too narrow, by a few tenths of an eV or, in the widest, by over 2 eV, so levels may lie further from one edge or both than is given, and one just inside the true gap may be missed.", "Another form of this crystal is 1 meV per atom lower, so this one may be unstable to a distortion that this supercell can't hold."], "on_the_method": {"known_error": "This sort of defect wasn't checked systematically, but donors' levels deeper than 0.1 eV were 0.3 eV from measured ones on average, and anion vacancies' 0.5 eV."}}, "run_times": {"this_property": ["Our DFT code, r²SCAN single point (36 atoms, 25 k-points): 17 s on 4 vCPUs (Intel Xeon).", "Our DFT code, HSE06 single point (36 atoms, 16 k-points): 93 s on 16 vCPUs (Intel Xeon).", "Our DFT code, r²SCAN single point with band energies (36 atoms, 50 k-points, bands at 4 k-points): 30 s on 16 vCPUs (Intel Xeon).", "Our DFT code, r²SCAN DFPT Γ-point phonons, permittivity and Born charges with their ground state (36 atoms, 25 k-points, further k-points of its own for the field's response): 47 s on 16 vCPUs (AMD EPYC).", "pydefect, finite-size charge corrections, 35 runs: 2 to 4 s each on 4 vCPUs (AMD EPYC), summing to 92 s.", "Its runs, timed or not, include those on the perfect crystal, and the semilocal search for the defect's structures."]}}